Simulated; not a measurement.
{"formula": "Mg2AuZn", "space_group": "P2_1/m", "property": "relaxed structure and formation energy", "method": {"name": "r²SCAN", "program": "our DFT code", "known_error": "On alloys and other crystals with few anions or none in our tests, it missed measured formation enthalpies by 0.05 eV per atom and volumes by 1.5% on average. Its competing phases and elements may have used any of our builds. Put on one zero, their energies agreed within 0.13 meV per atom in nine of ten, but about one magnetic run in fifty ended in another state."}, "notes": ["A learned potential took the relaxation's first steps, and DFT finished it. No distortion of lower symmetry was looked for, except any that an order of spins or orbitals brings, so the crystal may be unstable against one.", "The values with spin–orbit coupling rest on a further run, with no atom moved. All the others leave it out. In our tests on six compounds, our DFT code and VASP differed by 0.01 eV per atom on average in the coupling's effect on the formation energy.", "The hull is built from a list of measured and predicted phases of these elements, in the same method. Most of those were relaxed by a learned potential and then loosely by DFT, which in a few left the potential's cell as it was.", "In our tests the cohesive energies of 22 transition metals missed by 0.4 eV per atom on average, and a compound carries its elements' errors in proportion.", "The states at the Fermi level are averaged over about 0.1 eV.", "A label such as Mg1 counts that element's sites, in the structure's order.", "The formation energy is relative to hcp Mg, fcc Au and hcp Zn."], "structure": {"cell": {"a": 5.473, "b": 4.417, "c": 6.231, "beta": 107.07}, "sites": [["Mg", "2e", 0.1601, 0.25, 0.4164], ["Mg", "2e", 0.1991, 0.25, 0.9203], ["Au", "2e", 0.6332, 0.25, 0.2975], ["Zn", "2e", 0.6478, 0.25, 0.7674]], "relaxed_in": "r²SCAN", "before_relaxation": {"source": "a calculated one from the Alexandria database", "space_group": "P2_1/m", "cell": {"a": 5.579, "b": 4.413, "c": 6.352, "beta": 108.15}, "sites": [["Mg", "2e", 0.1656, 0.25, 0.4153], ["Mg", "2e", 0.1955, 0.25, 0.9176], ["Au", "2e", 0.6394, 0.25, 0.2951], ["Zn", "2e", 0.6529, 0.25, 0.7762]]}}, "values": {"formation_energy_eV_per_atom": -0.378, "energy_above_hull_meV_per_atom": 31, "cohesive_energy_eV_per_atom": 2.46, "band_gap_eV": 0.0, "states_at_fermi_level_per_eV_per_atom": 0.29, "unenhanced_sommerfeld_coefficient_mJ_per_K2_per_mol_of_atoms": 0.69, "density_g_per_cm3": 7.17, "volume_Å3_per_atom": 18.0, "magnetic_order": "none", "formation_energy_with_spin_orbit_eV_per_atom": -0.39, "band_gap_with_spin_orbit_eV": 0.0, "states_at_fermi_level_with_spin_orbit_per_eV_per_atom": 0.3, "dimensions_of_bonding": 3, "is_polar": false, "nearest_neighbours_Å": {"Au–Zn": 2.65, "Mg–Au": 2.76}, "neighbours": {"Mg1": "4 Au (1 at 2.76, 2 at 2.85 and 1 at 2.90 Å), 3 Zn (2 at 2.83 and 1 at 2.91 Å) and 6 Mg at 3.08 to 3.27 Å", "Mg2": "3 Au (1 at 2.81 and 2 at 2.88 Å), 4 Zn (1 at 2.88, 1 at 2.89 and 2 at 2.90 Å) and 6 Mg at 3.08 to 3.45 Å", "Au": "4 Zn (2 at 2.65, 1 at 2.91 and 1 at 3.33 Å) and 7 Mg at 2.76 to 2.90 Å", "Zn": "4 Au (2 at 2.65, 1 at 2.91 and 1 at 3.33 Å) and 7 Mg at 2.83 to 2.91 Å"}, "shortest_distances_of_other_pairs_Å": {"Zn–Zn": 3.93, "Au–Au": 3.94}, "lowest_mixture_of_other_formulas": [{"formula": "Mg5Au3", "space_group": "I4/mcm", "share_of_atoms": 0.571, "formation_energy_eV_per_atom": -0.542, "structure_is_from": "Alexandria"}, {"formula": "MgZn2", "space_group": "P6_3/mmc", "share_of_atoms": 0.214, "formation_energy_eV_per_atom": -0.165, "structure_is_from": "the Materials Project"}, {"formula": "Mg2AuZn3", "space_group": "R-3m", "share_of_atoms": 0.214, "formation_energy_eV_per_atom": -0.299, "structure_is_by_analogy": true}], "energy_above_that_mixture_meV_per_atom": 31}, "notes_on_the_results": {"notes": ["Another structure of this formula, one built by analogy with a form of Mg₂CuZn, in space group Cmcm, lies 26 meV per atom below the crystal. That structure has a formation energy of −0.404 eV per atom and 17.9 Å³ per atom, and is listed with 8 atoms in its primitive cell. On its own mesh of k-points, that structure's gap is zero in r²SCAN.", "The relaxed crystal is itself among the listed phases, one from Alexandria.", "No lower state came from starting with parallel spins."]}, "run_times": {"relaxation_and_ground_state": ["The learned potential PET-MAD, first guess at the structure, which DFT may not use (8 atoms): 14 s on 4 vCPUs (AMD EPYC).", "Our DFT code, r²SCAN single point, 4 runs (8 atoms): from 10 s (72 k-points, spin-polarised) to 17 s (240 k-points, spin-polarised, light settings) on 4 vCPUs (AMD EPYC), summing to 54 s.", "Our DFT code, r²SCAN single point (8 atoms, 588 k-points): 8 s on 16 vCPUs (AMD EPYC).", "Our DFT code, r²SCAN relaxation (8 atoms, 294 k-points, 5 steps): 12 s on 16 vCPUs (AMD EPYC).", "Our DFT code, r²SCAN single point with band energies (8 atoms, 300 k-points, bands at 438 k-points): 9 s on 16 vCPUs (AMD EPYC).", "Our DFT code, r²SCAN single point with density of states (8 atoms, 150 k-points, 1,200-point k-mesh for the density of states): 9 s on 16 vCPUs (AMD EPYC).", "Our DFT code, r²SCAN+SOC single point with density of states (8 atoms, 150 k-points, 1,200-point k-mesh for the density of states): 29 s on 16 vCPUs (AMD EPYC).", "Together these used 22 vCPU-minutes."]}}